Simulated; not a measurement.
{"formula": "La2Pd3Zn2", "space_group": "C2/m", "property": "Bader charges", "method": {"name": "r²SCAN, with Bader's analysis of the density", "program": "our DFT code", "known_error": "In our tests on over 100 crystals, our DFT code's and VASP's mean charges of an element differed by 0.01 e in the median, and by about 0.3 e at most, in perchlorates, where our DFT code's match a calculation with all the electrons."}, "notes": ["A Bader charge is not an oxidation state: in a salt it's usually smaller, and in an alloy it also counts how the atoms share the space.", "Our own script averages the atoms' charges, and gives any maximum of the density on a bond between two like atoms of a non-metal or metalloid to those atoms.", "Electrons between the atoms, as in an electride, count as an atom's unless the density has a maximum there."], "values": {"mean_charges_e": {"La": 1.42, "Pd": -0.86, "Zn": -0.13}, "mean_basin_volumes_Å3": {"La": 22.4, "Pd": 22.1, "Zn": 16.5}}, "structure": {"cell": {"a": 10.772, "b": 4.026, "c": 7.098, "beta": 110.69}, "sites": [["La", "4i", 0.3742, 0, 0.2425], ["Pd", "2a", 0, 0, 0], ["Pd", "4i", 0.1275, 0, 0.4379], ["Zn", "4i", 0.348, 0, 0.775]], "relaxed_in": "r²SCAN", "starting_structure": "a calculated one from the Alexandria database"}, "ground_state": {"method": "r²SCAN", "program": "our DFT code", "energy_above_hull_meV_per_atom": 90, "magnetic_order": "none"}, "notes_on_the_results": {"notes": ["The remaining notes are on the crystal's structure and ground state.", "Another structure of this formula, one from Alexandria in space group Cmcm, lies 81 meV per atom below the crystal."]}, "run_times": {"this_property": ["Our DFT code, r²SCAN single point with Bader charges (7 atoms, 576 k-points): 47 s on 4 vCPUs (Intel Xeon)."]}}